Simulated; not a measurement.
{"formula": "YBi3V4O16", "space_group": "C222", "property": "relaxed structure and formation energy", "method": {"name": "r²SCAN", "program": "dft", "known_error": "On oxides and halides in our tests, it missed measured formation enthalpies by 0.07 eV per atom and volumes by 1% on average. Its competing phases and elements may have used any of our builds. Put on one zero, their energies agreed within 0.13 meV per atom in nine of ten, but about one magnetic run in fifty ended in another state."}, "notes": ["A learned potential took the relaxation's first steps, and DFT finished it. No distortion of lower symmetry was looked for, except any that an order of spins or orbitals brings, so the crystal may be unstable against one.", "The values with spin–orbit coupling rest on a further run, with no atom moved. All the others leave it out. In our tests on four compounds of Pb, formation energies lay 0.12 eV per atom below measured enthalpies on average without the coupling, and 0.03 below with it.", "The hull is built from a list of measured and predicted phases of these elements, in the same method. Most of those were relaxed by a learned potential and then loosely by DFT, which in a few left the potential's cell as it was.", "In our tests the cohesive energies of 22 transition metals missed by 0.4 eV per atom on average, and a compound carries its elements' errors in proportion.", "Without spin–orbit coupling, which lowers free atoms of Tl, Pb, Bi and Po, the cohesive energy is too high.", "A label such as Bi1 counts that element's sites, in the structure's order.", "Our list of phases has no other structure of this formula, so none was compared.", "With spin–orbit coupling a gap in r²SCAN is usually too narrow, so it needn't be nearer the real one than the gap without."], "caution": "Some of these results are doubtful; see the notes after them.", "structure": {"cell": {"a": 6.401, "b": 10.256, "c": 10.285}, "sites": [["Y", "2a", 0, 0, 0], ["Bi", "2c", 0.5, 0, 0.5], ["Bi", "4k", 0.25, 0.25, 0.2472], ["V", "2b", 0, 0.5, 0], ["V", "2d", 0, 0, 0.5], ["V", "4k", 0.25, 0.25, 0.7556], ["O", "8l", 0.0811, 0.1574, 0.8463], ["O", "8l", 0.0814, 0.3408, 0.6635], ["O", "8l", 0.17, 0.0911, 0.4093], ["O", "8l", 0.174, 0.4106, 0.0893]], "relaxed_in": "r²SCAN", "before_relaxation": {"source": "a guess, made by putting other elements into another crystal's structure, and relaxing or resizing it with learned potentials", "space_group": "C222", "cell": {"a": 6.388, "b": 10.286, "c": 10.287}, "sites": [["Y", "2a", 0, 0, 0], ["Bi", "2c", 0.5, 0, 0.5], ["Bi", "4k", 0.25, 0.25, 0.2472], ["V", "2b", 0, 0.5, 0], ["V", "2d", 0, 0, 0.5], ["V", "4k", 0.25, 0.25, 0.7553], ["O", "8l", 0.0792, 0.1573, 0.8461], ["O", "8l", 0.0801, 0.3411, 0.6631], ["O", "8l", 0.172, 0.0911, 0.4091], ["O", "8l", 0.1751, 0.4102, 0.0895]]}}, "values": {"formation_energy_eV_per_atom": -2.408, "energy_above_hull_meV_per_atom": 3, "cohesive_energy_eV_per_atom": 5.54, "band_gap_eV": 3.04, "density_g_per_cm3": 5.78, "volume_Å3_per_atom": 14.07, "magnetic_order": "none", "formation_energy_with_spin_orbit_eV_per_atom": -2.335, "band_gap_with_spin_orbit_eV": 2.84, "dimensions_of_bonding": 3, "is_polar": false, "nearest_neighbours_Å": {"V–O": 1.71, "Y–O": 2.32, "Bi–O": 2.36}, "neighbours": {"Y": "8 O (4 at 2.32 and 4 at 2.46 Å) [distorted YO₈ triangular dodecahedron]", "Bi1 and Bi2": "8 O at 2.36 to 2.51 Å", "V1, V2 and V3": "4 O at 1.71 Å [VO₄ tetrahedron, angles 99 to 115°]", "O1 and O4": "1 V at 1.71 Å, 1 Y at 2.32 to 2.46 Å and 1 Bi at 2.36 to 2.51 Å", "O2 and O3": "1 V at 1.71 Å and 2 Bi at 2.39 to 2.49 Å"}, "shortest_distances_of_other_pairs_Å": {"Y–V": 3.2, "Bi–V": 3.2, "V–V": 3.93, "Y–Bi": 3.95, "Bi–Bi": 3.99}, "lowest_mixture_of_other_formulas": [{"formula": "BiVO4", "space_group": "I4_1/a", "share_of_atoms": 0.75, "formation_energy_eV_per_atom": -2.116, "structure_is_from": "the Materials Project"}, {"formula": "YVO4", "space_group": "I4_1/amd", "share_of_atoms": 0.25, "formation_energy_eV_per_atom": -3.294, "structure_is_from": "the Materials Project"}], "energy_above_that_mixture_meV_per_atom": 3}, "notes_on_the_results": {"notes": ["Through its 8 O, Y shares edges with 4 Bi and 2 V, and corners with 4 V. Through its 8 O, Bi1 shares edges with 4 Bi and 2 V, and corners with 4 V. Through its 8 O, Bi2 shares edges with 2 Y, 2 Bi and 2 V, and corners with 4 V. Through its 4 O, V1 shares edges with 2 Y, and corners with 4 Bi. Through its 4 O, V2 shares edges with 2 Bi, and corners with 4 Bi. Through its 4 O, V3 shares edges with 2 Bi, and corners with 2 Y and 2 Bi.", "The formation energy is relative to hcp Y (ferromagnetic in r²SCAN, unlike the real metal; the moments lower that metal by about 40 meV per Y atom), rhombohedral Bi, bcc V and O₂ molecules.", "The relaxed crystal is itself among the listed phases, one built by analogy with a form of Gd₃YV₄O₁₆.", "No moments survive from a start with parallel spins.", "Whether the band gap is direct is left open, since the calculated cell is nearly 2 copies of a smaller one, whose bands it folds together.", "Without spin–orbit coupling, a wide gap in r²SCAN of an oxide of Bi is typically within about 10% of the measured edge of absorption."]}, "run_times": {"relaxation_and_ground_state": ["The learned potential PET-OMat, first guess at the structure, which DFT may not use (24 atoms): 7 s on 4 vCPUs (Intel Xeon).", "r²SCAN single point, 3 runs (24 atoms): from 14 s (18 k-points) to 36 s (108 k-points) on 4 vCPUs (AMD EPYC), summing to 85 s.", "r²SCAN relaxation (24 atoms, 32 k-points, 6 steps): 16 s on 16 vCPUs (AMD EPYC).", "r²SCAN single point with band energies, 3 runs (24 atoms, 32 k-points): from 16 s (bands at 38 k-points) to 21 s (bands at 56 k-points) on 16 vCPUs (AMD EPYC), summing to 53 s.", "r²SCAN+SOC single point with band energies, 2 runs (24 atoms, 18 k-points): 21 s (with a search for the band edges over many further k-points) and 28 s (bands at 13 k-points) on 16 vCPUs (AMD EPYC).", "Together these used 38 vCPU-minutes."]}}